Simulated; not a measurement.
{"formula": "TiNbSn", "space_group": "Cmcm", "property": "surface energy and work function", "of": {"face": "(0 0 1)", "termination": "TiNbSn, with TiNbSn at 2.27 Å beneath it as cut"}, "method": {"name": "r²SCAN on a slab", "program": "dft", "known_error": "In our r²SCAN tests on four faces of Fe and Ni, work functions were 0.25 to 1.0 eV too low, and Fe's mean surface energy matched measurement; other magnets' are untested."}, "notes": ["The slab was started in the crystal's magnetic order, and no other was tried at the face.", "The surface stress is rough: in our test on one face of a metal, it went from 0.8 to 1.9 N/m with the mesh and the thickness.", "The moments are sizes, for each element's outermost atoms, however deep those lie. Each is within a sphere whose radius is about 0.4 of its atom's shortest bond, so a change in that bond at the face changes the value by that alone.", "The slab is bare and stoichiometric. A learned potential (PET-OMat) chose its cut and starting positions, from which r²SCAN relaxed it. A reconstruction may have been missed, and no other thickness was tried.", "The values leave out spin–orbit coupling."], "caution": "The crystal's structure or ground state is in some doubt; see the notes after the results.", "values": {"surface_energy_J_per_m2": 1.77, "work_function_eV": 4.26, "tensile_surface_stress_averaged_over_directions_N_per_m": 2.1, "outer_atoms_move_out_from_slab_middle_A": {"Ti": -0.1, "Nb": -0.14, "Sn": 0.17}, "moment_within_spheres_of_topmost_atoms_μB": {"Ti": 0.86}, "their_moment_within_spheres_in_the_crystal_μB": {"Ti": 0.47}}, "structure": {"cell": {"a": 3.519, "b": 14.007, "c": 4.547}, "sites": [["Ti", "4c", 0, 0.0733, 0.25], ["Nb", "4c", 0, 0.7381, 0.25], ["Sn", "4c", 0, 0.4014, 0.25]], "relaxed_in": "r²SCAN", "starting_structure": "a calculated one from the Open Quantum Materials Database", "slab": {"atoms": 36, "thickness_A": 13.6, "surface_cell": {"a": 7.04, "b": 7.22, "gamma": 104.2}}}, "ground_state": {"method": "r²SCAN", "program": "dft", "energy_above_hull_meV_per_atom": 11, "magnetic_order": "antiferromagnetic"}, "notes_on_the_results": {"notes": ["The cut breaks 16.2 Ti–Sn (2.90 Å), 8.1 Nb–Nb (2.89 Å), 8.1 Nb–Sn (3.00 Å), 8.1 Ti–Nb (3.49 Å) and 4.1 Ti–Ti (3.06 Å) bonds per nm², for the two new faces together.", "The remaining notes are on the crystal's structure and ground state.", "DFT often gives a metal weak moments that the real one lacks, so this one's may not be real."]}, "run_times": {"this_property": ["The learned potential PET-OMat, first guess at the structure, which DFT may not use (12 atoms): 13 s on 4 vCPUs (AMD EPYC).", "The learned potential PET-OMat, screening and relaxations of candidate slabs, 3 runs (at most 96 atoms): from 44 s (1 face) to 2.1 min (14 faces) on 16 vCPUs, summing to 3.6 min.", "r²SCAN relaxation in a fixed cell (24 atoms, 48 k-points, spin-polarised, cell with vacuum, 5 steps): 5 s on one H100 GPU.", "r²SCAN relaxation in a fixed cell, 2 runs (36 atoms, 30 k-points, spin-polarised, cell with vacuum, 5 steps): 1.7 to 3.7 min each on 16 vCPUs (Intel Xeon).", "r²SCAN single point, 5 runs (spin-polarised): from 39 s (24 atoms, 96 k-points, cell with vacuum) to 1.8 min (36 atoms, 56 k-points, cell with vacuum) on 16 vCPUs, summing to 6.3 min.", "r²SCAN single point (12 atoms, 960 k-points, spin-polarised): 2.3 min on 4 vCPUs (Intel Xeon 6975P-C).", "Together these used 4.2 vCPU-hours and 5 s of an H100.", "These runs were for 3 cuts of its faces together."]}}